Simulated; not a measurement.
{"formula": "NbMnIrGa", "space_group": "F-43m", "property": "plasma frequency and Fermi velocity", "method": {"name": "r²SCAN", "program": "The DFT code and BoltzTraP2 26.3.1", "known_error": "In our tests on 28 metals, its plasma frequencies missed the measured ones by 13% in the median and were mostly too high, most of all in the magnets Fe and FeSn, at 1.7 and 2.6 times the measured."}, "notes": ["BoltzTraP2 interpolated the bands from 1024 irreducible k-points. The sums over the Fermi surface are at 300 K, without spin–orbit coupling, averaged over magnetic domains. The plasma frequency is Drude's, unscreened. All electrons are taken to have one mean free path λ, which isn't calculated. Correlations that make electrons heavier are left out.", "These are the figures of the magnetic order that is given, and can change much with that order.", "The remaining notes are on the crystal's structure and ground state.", "r²SCAN can give a metal moments that are too large, or that the real one lacks, and can choose the wrong order."], "caution": "The crystal's structure or ground state is in some doubt; see the notes after the results.", "values": {"plasma_frequency_eV": 2.65, "rms_fermi_velocity_1e5_m_per_s": 2.9, "resistivity_times_mean_free_path_1e-16_ohm_m2": 21.5}, "structure": {"cell": {"a": 6.213}, "sites": [["Nb", "4a", 0, 0, 0], ["Mn", "4c", 0.25, 0.25, 0.25], ["Ir", "4d", 0.75, 0.75, 0.75], ["Ga", "4b", 0.5, 0.5, 0.5]], "relaxed_in": "r²SCAN", "starting_structure": "a calculated one from the Open Quantum Materials Database"}, "ground_state": {"method": "r²SCAN", "program": "dft", "energy_above_hull_meV_per_atom": 121, "magnetic_order": "antiferromagnetic"}, "notes_on_the_results": {"notes": ["On their own k-mesh, these sums have 0.48 states per eV and atom at the Fermi level.", "The remaining notes are on the crystal's structure and ground state.", "In its magnetic order, a distortion strains the crystal by up to 2.1%, which is averaged out in the structure that is given."]}, "run_times": {"this_property": ["r²SCAN single point with band energies, 8 runs (8 atoms, 720 k-points, spin-polarised): from 15 s (bands at 512 k-points) to 94 s (bands at 320 k-points) on 16 vCPUs, summing to 4.8 min.", "BoltzTraP2, band interpolation and Boltzmann transport, 4 runs (8 atoms, 14 bands): from 3 s (75 irreducible k-points) to 13 s (1,024 irreducible k-points) on 4 vCPUs (AMD EPYC), summing to 25 s.", "Together these used 79 vCPU-minutes."]}}